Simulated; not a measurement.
{"formula": "C4H12N6NiS2", "space_group": "P2_1/c", "property": "relaxed structure and formation energy", "method": {"name": "r²SCAN+rVV10", "program": "dft", "known_error": "On molecular and organic crystals with hydrogen in our tests, none with a Hubbard U, it put 14 formation energies 0.1 eV per atom below their measured enthalpies, and made volumes 5% too small, on average. Its competing phases and elements may have used any of our builds. Put on one zero, their energies agreed within 0.13 meV per atom in nine of ten, but about one magnetic run in fifty ended in another state."}, "notes": ["The hull is built from a list of measured and predicted phases of these elements, in the same method. Most of those were relaxed by a learned potential and then loosely by DFT, which in a few left the potential's cell as it was.", "In our tests the cohesive energies of 22 transition metals missed by 0.4 eV per atom on average, and a compound carries its elements' errors in proportion.", "The formation energy leaves out zero-point energy, which matters with so much hydrogen, and in our tests those of compounds rich in N–H bonds lay 0.06 to 0.19 eV per atom below their measured enthalpies.", "The cohesive energy is relative to free atoms, and not to free molecules.", "An organic compound can lie far above the hull and still keep, since its bonds change only over high barriers.", "The groups are judged by their atoms' distances, and leave out bonds to metals.", "A label such as C1 counts that element's sites, in the structure's order.", "The formation energy is relative to ferromagnetic fcc Ni, graphite, N₂ molecules, H₂ molecules and orthorhombic S₈.", "Our list of phases has no other structure of this formula, so none was compared."], "caution": "Some of these results are doubtful; see the notes after them.", "values": {"formation_energy_eV_per_atom": -0.123, "energy_above_hull_meV_per_atom": 178, "cohesive_energy_eV_per_atom": 4.07, "band_gap_eV": 1.79, "gap_is_direct": false, "least_direct_gap_eV": 1.91, "density_g_per_cm3": 1.94, "volume_Å3_per_atom": 9.14, "magnetic_order": "none", "covalent_groups_of_non_metals_per_formula_unit": {"C2H6N3S": 2}, "dimensions_of_bonding": 0, "is_polar": false, "nearest_neighbours_Å": {"N–H": 1.01, "C–H": 1.09, "C–N": 1.3, "C–S": 1.76, "Ni–N": 1.9}, "neighbours": {"Ni": "2 N at 1.90 Å (180° apart) and 2 S at 2.15 Å [NiN₂S₂ square]", "C1": "2 N at 1.30 and 1.34 Å (120° apart) and 1 S at 1.76 Å", "C2": "3 H at 1.09 Å and 1 N at 1.44 Å", "N1": "2 H at 1.03 and 1.04 Å (107° apart), 1 N at 1.44 Å and 1 Ni at 1.90 Å (N–N–Ni 120°)", "N2": "1 C at 1.30 Å and 1 N at 1.44 Å (C–N–N 113°)", "N3": "1 H at 1.01 Å and 2 C at 1.34 and 1.44 Å (C–N–C 122°)", "H1": "1 N at 1.04 Å, facing 1 N at 1.89 Å (N–H···N 172°)", "H2": "1 N at 1.03 Å, facing 1 S at 2.43 Å (N–H···S 159°)", "H3, H4 and H6": "1 C at 1.09 Å", "H5": "1 N at 1.01 Å, facing 1 S at 2.67 Å (N–H···S 135°)", "S": "1 C at 1.76 Å and 1 Ni at 2.15 Å (C–S–Ni 97°)"}, "lowest_mixture_of_other_formulas": [{"formula": "C3H6N6", "space_group": "P2_1/c", "share_of_atoms": 0.367, "formation_energy_eV_per_atom": -0.23}, {"formula": "(NH4)2S", "space_group": "Fm-3m", "share_of_atoms": 0.293, "formation_energy_eV_per_atom": -0.377, "structure_is_from": "OQMD"}, {"formula": "NH3", "space_group": "P2_13", "share_of_atoms": 0.16, "formation_energy_eV_per_atom": -0.365, "structure_is_from": "the Materials Project"}, {"formula": "Ni3S4", "space_group": "Fd-3m", "share_of_atoms": 0.093, "formation_energy_eV_per_atom": -0.506, "structure_is_from": "the Materials Project"}, {"formula": "C", "share_of_atoms": 0.087}], "energy_above_that_mixture_meV_per_atom": 178}, "measured": ["Measured at 150 K: a = 9.956 Å, b = 4.614 Å, c = 11.987 Å and β = 121.26° (Burrows et al., CrystEngComm, 2002; COD 7216583). The relaxed volume is 2.9% smaller. In the measured cell, the relaxed fractional coordinates put every atom but H within 0.04 Å of its measured place, and every H within 0.21 Å. A measured place of H is often rough, above all where it was found with X-rays, which hardly see H and put it too near the atom that it is bonded to.", "Measured: volume 9.42 Å³/atom (150 K, diffraction)."], "structure": {"cell": {"a": 9.842, "b": 4.55, "c": 11.903, "beta": 120.98}, "sites": [["Ni", "2a", 0, 0, 0], ["C", "4e", 0.2334, 0.1106, 0.705], ["C", "4e", 0.3761, 0.7382, 0.3843], ["N", "4e", 0.023, 0.7432, 0.3809], ["N", "4e", 0.1104, 0.0925, 0.7179], ["N", "4e", 0.3678, 0.532, 0.2889], ["H", "4e", 0.0645, 0.6223, 0.3304], ["H", "4e", 0.1084, 0.603, 0.9365], ["H", "4e", 0.2861, 0.5906, 0.8371], ["H", "4e", 0.36, 0.6294, 0.4586], ["H", "4e", 0.4649, 0.5039, 0.2819], ["H", "4e", 0.4932, 0.6622, 0.9323], ["S", "4e", 0.2335, 0.1829, 0.0803]], "relaxed_in": "r²SCAN+rVV10", "before_relaxation": {"source": "a measured one from the Crystallography Open Database", "space_group": "P2_1/c", "cell": {"a": 9.956, "b": 4.614, "c": 11.987, "beta": 121.26}, "sites": [["Ni", "2a", 0, 0, 0], ["C", "4e", 0.2311, 0.1093, 0.7025], ["C", "4e", 0.3733, 0.7368, 0.3813], ["N", "4e", 0.0225, 0.7426, 0.3816], ["N", "4e", 0.1109, 0.0902, 0.7167], ["N", "4e", 0.3654, 0.5332, 0.2862], ["H", "4e", 0.052, 0.644, 0.337], ["H", "4e", 0.0911, 0.619, 0.9281], ["H", "4e", 0.295, 0.615, 0.84], ["H", "4e", 0.359, 0.638, 0.447], ["H", "4e", 0.4447, 0.508, 0.276], ["H", "4e", 0.472, 0.677, 0.922], ["S", "4e", 0.2325, 0.186, 0.0797]]}}, "notes_on_the_results": {"notes": ["DFT reaches this structure both by itself and after a learned potential has taken the relaxation's first steps. No distortion of lower symmetry was looked for, except any that an order of spins or orbitals brings, so the crystal may be unstable against one.", "The strongest bonds, judged by their lengths, form separate NiC₄N₆H₁₂S₂ groups, and the shortest contact between those is N–H at 1.89 Å. Between atoms other than H it is N–N at 2.93 Å.", "The relaxed crystal is itself among the listed phases, and the Materials Project or the COD lists a sample in its space group.", "No moments survive from a start with parallel spins.", "The band gap is indirect, from the zone-boundary point k = (0, 0.5, 0.5) to the zone-boundary point k = (0.5, 0, 0). The least direct gap lies at the zone-boundary point k = (0.5, 0, 0). Here k is in the reciprocal axes of the conventional cell.", "In our tests on crystals of molecules, so narrow a gap in r²SCAN+rVV10 was typically 40 to 50% narrower than HSE06's."]}, "run_times": {"relaxation_and_ground_state": ["The learned potential PET-OMat, first guess at the structure, which DFT may not use (50 atoms): 16 s on 4 vCPUs (Intel Xeon).", "r²SCAN+rVV10 single point, 2 runs (50 atoms, 24 k-points, spin-polarised): 11 to 13 s each on 16 vCPUs (AMD EPYC).", "r²SCAN+rVV10 relaxation, 4 runs (50 atoms): from 10 s (16 k-points, 4 steps) to 29 s (24 k-points, 15 steps) on 16 vCPUs (AMD EPYC), summing to 70 s.", "r²SCAN+rVV10 single point with band energies, 3 runs (50 atoms, 30 k-points): from 10 s (bands at 10 k-points) to 15 s (bands at 58 k-points) on 16 vCPUs (AMD EPYC), summing to 38 s.", "Together these used 36 vCPU-minutes."]}}